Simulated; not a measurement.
{"formula": "Hf2Pt2Au", "space_group": "P4/mbm", "property": "electric field gradients and quadrupole couplings", "method": {"name": "r²SCAN", "program": "dft", "known_error": "These runs use's own PAW data, which differ from the ground state's."}, "notes": ["The gradients are for atoms at rest. Vzz is the tensor's principal value of largest size. A coupling is the size of eQVzz/h, for the isotope's tabulated quadrupole moment Q (Stone, IAEA, INDC(NDS)-0833, 2021).", "Spin–orbit coupling is left out, which can move the gradients at and beside Hf, Pt and Au. In our tests it moved some heavy elements' by next to nothing, and Bi's in Bi₂Se₃ by over half.", "We haven't compared a gradient at Pt with measurement, so the known error doesn't cover it."], "caution": "Some of these results are doubtful; see the notes after them.", "values": {"sites": {"Hf": {"Vzz_1e21_V_per_m2": 21.2, "asymmetry": 0.54, "isotope": "177Hf", "quadrupole_coupling_size_MHz": 1730, "highest_NQR_line_MHz": 360}, "Pt": {"Vzz_1e21_V_per_m2": 25.8, "asymmetry": 0.35}, "Au": {"Vzz_1e21_V_per_m2": 27.3, "asymmetry": 0.0, "Vzz_axis": "along c", "isotope": "197Au", "quadrupole_coupling_size_MHz": 361, "highest_NQR_line_MHz": 180}}}, "structure": {"cell": {"a": 7.475, "c": 3.31}, "sites": [["Hf", "4g", 0.1681, 0.6681, 0], ["Pt", "4h", 0.3682, 0.8682, 0.5], ["Au", "2b", 0, 0, 0.5]], "relaxed_in": "r²SCAN", "starting_structure": "a calculated one from the Alexandria database"}, "ground_state": {"method": "r²SCAN", "program": "dft", "energy_above_hull_meV_per_atom": 100, "magnetic_order": "none"}, "notes_on_the_results": {"notes": ["By Löwdin's projections in the DFT code, Au's d orbitals hold 9.62 electrons, and dxy + dx²−y² − (dxz + dyz)/2 − dz² is −0.06, with z along the axis of Vzz. These counts move charge from anions to cations, so they compare only between sites with like neighbours, and to about 0.03 electron. A positive imbalance makes Vzz more positive, but uneven p orbitals, which aren't counted, often outweigh it.", "The gradient at Pt is what is left of large parts that cancel.", "The gradient at Au is less sure than the known error says. Those of linear gold(I) were 11 to 38% too small, and those of square-planar gold(III) up to 1.9 mm/s off, most of all where the measured one is near zero.", "At Hf and Pt, a coarser mesh of k-points may change the gradient by up to a quarter, or by 0.04 × 10²¹ V/m² where it is small."]}, "run_times": {"this_property": ["r²SCAN single point with electric field gradients (10 atoms, 2,160 k-points): 81 s on 4 vCPUs (Intel Xeon).", "r²SCAN single point with electric field gradients on a coarser k-mesh as a check (10 atoms, 936 k-points): 90 s on 4 vCPUs (Intel Xeon).", "r²SCAN single point (10 atoms, 500 k-points): 81 s on 4 vCPUs (Intel Xeon).", "Together these used 17 vCPU-minutes."]}}